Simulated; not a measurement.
{"step": "Mo((CH3)3CN)(N(CH3)2)2* → Mo(N(CH3)2)2* + (CH3)3CN*", "face": "tetragonal MoSi₂(110)", "about": "Part of a network of reactions for the thermal atomic layer deposition of MoSi2 on itself. The slab was cut from the crystal at rev-vdW-DF2's lattice (a = 3.215, c = 7.867 Å), and is 6.8 Å thick, with its lowest 50% of atoms held and Mo and Si outermost. In rev-vdW-DF2 its surface energy is 8% above that of the lowest face that was tried, (112), at chemical potentials midway between those of the film's equilibria with its two neighbouring solids. In rev-vdW-DF2's tests of this slab with Cl, CO and an adatom, a finer k-mesh than the energies' moved an energy of adsorption by up to 0.005 eV (0.2%), a wider cell (where the site was the same) by 0.007 eV (0.3%), and more held layers by 0.04 eV (2.1%), where the percentages are of those energies' mean size. The film is taken to be this form of the crystal, though it may grow in another, or be amorphous.", "method": "Plane-wave PAW DFT in our DFT code. rev-vdW-DF2 made the structures and vibrations, from starts that learned potentials proposed, and r²SCAN+rVV10, optB88-vdW and RPBE are single points on those structures. optB88-vdW is close kin to rev-vdW-DF2, so their agreement shows little, and RPBE has no dispersion, so it binds large fragments too weakly. A star marks what is adsorbed. Each fragment is alone in its cell on a clean face, where a film that grows is crowded and rough. Energies are electronic, with no zero-point energy unless they say so. The slab is Mo36Si72, with its lowest 54 atoms held, in a cell of 1.61 nm² by 25 Å, with a dipole correction. Its k-mesh is 2×2 shifted for structures and 3×3 shifted for energies, which are extrapolated from a Gaussian smearing of 0.2 eV. Each energy had a search for lower electronic states. rev-vdW-DF2's also tested for a magnet, and the other methods have spin only where it found one. Wavenumbers are with the slab held still, so by the reduced mass the stretch of a bond to one of its atoms is too low, by up to about half where that atom is much the lighter. Reactants and products are each at their lowest found, and apart, from runs that aren't among those timed here. Atoms count as bonded within 1.22 times the sum of their covalent radii plus 0.1 Å, and hollows of different stacking aren't told apart.", "search": "The learned potential PET-MAD began 18 scans and 40 guesses with the bonds half made, and refined the lowest, which it also tried at 24 other places. Another learned potential climbed from 32 copies of the lowest tops. DFT tried 4 of the lowest paths, and a lower one may exist. Moves between sites and conformers are taken to be faster than the step. One calculator jumped between all these structures, which is the likely cause of any warning on its trajectory's energy.", "known_errors": ["Against 15 barriers of small molecules on Ru, Rh, Ir and NiAl, derived from measurements (three are those of functionals that match molecular beams, one of them RPBE), the mean absolute error was 0.41 eV (46% of the mean size) in rev-vdW-DF2, 0.50 (55%) in r²SCAN+rVV10, 0.35 (39%) in optB88-vdW and 0.16 (18%) in RPBE. On average rev-vdW-DF2 put the 7 from the gas 0.56 eV (77%) too low, the 5 splittings on the surface 0.29 eV (31%) too low and the 3 recombinations 0.28 eV (22%) too high. In rev-vdW-DF2, 29 differences between them of over 0.2 eV (0.87 on average) were 58% off, and 86% had the right sign. So rev-vdW-DF2 missed our pass mark (0.2 eV and 25%, with differences under 50% off and 85% right in sign). RPBE met it. Trends between faces are barely tested. No measured case had a halogen, a precursor or a large ligand, or was on Mo or a silicide.", "In all 26 whole reactions that were checked against tabulated enthalpies (of metal halides, carbonyls and RuO₄), all four methods put the way from the gaseous precursor to the film too far uphill, by a mean 1.6 to 1.9 eV a molecule (47% to 57% of the mean size). Their spread doesn't show this error, and how it's shared among the steps is unknown.", "A random 162 steps were searched again on PET-MAD alone, about three times as hard and from another seed. In rev-vdW-DF2 its top was over 0.1 eV lower (about 14% of a typical barrier) in 24, and that much higher in 11. Only 10 of the lower ones were converged saddles that lead to the products, and those were at most 0.5 eV lower.", "As a test of the program alone, VASP made r²SCAN+rVV10 single points on the same structures for 1099 steps of smaller fragments without spin. Its barriers differed from our DFT code's by a mean 0.004 eV (0.6% of their mean size), and by at most 0.03."], "outcome": "The top is a saddle that was converged on DFT's forces, with a negative curvature along its mode. DFT relaxations from its two sides gave the structures before and after it. Those could stop at 0.05 eV/Å, so either may be a shelf and no true minimum.", "top_above_the_reactants_eV": {"rev-vdW-DF2": 1.15, "r²SCAN+rVV10": 1.3, "optB88-vdW": 1.1, "RPBE": 1.13, "range": "0.20 eV, 17% of their mean size (0.20 eV without RPBE)"}, "reaction_energy_eV": {"rev-vdW-DF2": -0.57, "r²SCAN+rVV10": -0.66, "optB88-vdW": -0.54, "RPBE": -0.47, "range": "0.19 eV, 34% of their mean size (0.12 eV without RPBE)", "signs": "agree"}, "rates": {"about": "By transition-state theory, at kT/h over the highest in free energy of the top and the two sides, with no tunnelling, diffusion or count of equivalent paths. Where two fragments meet, a constant is per site, and is to be multiplied by both coverages. The adsorbate's atoms vibrate harmonically on a rigid slab, with imaginary modes and those under 50 cm⁻¹ raised to that, which understates the entropy of what is loosely bound.", "°C": [200, 300, 400], "forward": {"rev-vdW-DF2_zero_point_change_to_the_top_eV": -0.04, "rev-vdW-DF2_prefactor_over_the_top_at_300_°C_per_s": "7.6e+12", "log10_rate_constant_per_s": {"rev-vdW-DF2": [1.0, 3.1, 4.6], "r²SCAN+rVV10": [-0.7, 1.7, 3.4], "optB88-vdW": [1.5, 3.6, 5.0], "RPBE": [1.2, 3.3, 4.8], "range": [2.2, 1.9, 1.6], "range_without_RPBE": [2.2, 1.9, 1.6]}}, "backward": {"rev-vdW-DF2_zero_point_change_to_the_top_eV": 0.02, "rev-vdW-DF2_prefactor_over_the_top_at_300_°C_per_s": "6.2e+11", "log10_rate_constant_per_s": {"rev-vdW-DF2": [-6.7, -3.5, -1.2], "r²SCAN+rVV10": [-9.3, -5.6, -3.0], "optB88-vdW": [-5.8, -2.8, -0.6], "RPBE": [-5.5, -2.4, -0.3], "range": [3.8, 3.2, 2.7], "range_without_RPBE": [3.5, 2.8, 2.4]}}}, "in_rev-vdW-DF2": {"apart": {"Mo((CH3)3CN)(N(CH3)2)2*": "Mo to 2 Mo and 2 Si; H to 1 Mo; N to 1 Mo (×2)", "Mo(N(CH3)2)2*": "Mo to 2 Mo and 2 Si; N to 1 Mo (×2)", "(CH3)3CN*": "N to 1 Mo and 2 Si"}, "along_the_path": {"before": {"eV_against_the_top_on_the_structures_mesh": -0.97, "parting_Mo1–N15_Å": 1.92, "bonded": "Mo to 3 Mo and 1 Si; N to 1 Mo (×3)"}, "top": {"eV_against_the_top_on_the_structures_mesh": 0.0, "parting_Mo1–N15_Å": 2.83, "bonded": "Mo to 3 Mo and 2 Si; N to 1 Mo (×3)"}, "after": {"eV_against_the_top_on_the_structures_mesh": -0.66, "parting_Mo1–N15_Å": 4.21, "bonded": "Mo to 2 Mo and 2 Si; N to 1 Mo (×3)"}}, "at_the_top": {"bonds_to_the_slab_Å": {"Mo1–Si(s)": [2.22, 2.69], "Mo1–Mo(s)": [2.88, 2.94, 3.34], "N15–Mo(s)": [1.85], "N20–Mo(s)": [2.27], "N29–Mo(s)": [2.25]}, "own_bonds_Å": {"C2–C6": 1.54, "C6–C7": 1.54, "C6–C11": 1.54, "C6–N15": 1.46, "Mo1–N20": 2.16, "C16–N20": 1.48, "N20–C21": 1.48, "Mo1–N29": 2.14, "C25–N29": 1.48, "N29–C30": 1.47}, "bader_charge_e": -1.08, "bader_charges_e": {"Mo1": 0.59, "C2": 0.01, "C6": 0.38, "C7": 0.02, "C11": 0.02, "N15": -1.07, "C16": 0.29, "N20": -1.08, "C21": 0.3, "C25": 0.29, "N29": -1.08, "C30": 0.3}, "work_function_eV": {"clean": 4.45, "with_it": 3.66}, "d_band_centre_of_the_bonded_atoms_when_clean_eV": -0.11, "largest_move_of_a_slab_atom_Å": 0.47, "wavenumbers_cm-1": "123i 59 66 76 100 107 108 133 155 165 176 182 191 212 230 232 250 257 268 279 279 286 290 297 316 324 344 359 441 453 462 489 509 512 520 776 889 892 902 905 925 992 997 999 1000 1011 1054 1056 1099 1101 1113 1115 1158 1180 1183 1184 1189 1330 1334 1362 1373 1376 1396 1399 1407 1411 1416 1419 1422 1425 1427 1429 1435 1438 1438 1441 1445 1456 2862 2865 2872 2877 2909 2916 2919 2927 2929 2935 2939 2978 2987 2995 2997 2999 3003 3005 3006 3017 3033", "structure_Å": "Mo1 0.00 0.00 1.70; C2 -0.12 2.26 4.49; H3 0.57 1.41 4.36; H4 0.02 2.65 5.52; H5 -1.16 1.90 4.41; C6 0.15 3.36 3.45; C7 1.54 3.98 3.69; H8 1.57 4.44 4.69; H9 1.73 4.77 2.94; H10 2.33 3.23 3.62; C11 -0.93 4.44 3.57; H12 -0.73 5.27 2.87; H13 -1.92 4.03 3.33; H14 -0.96 4.85 4.59; N15 0.11 2.79 2.10; C16 2.76 0.33 3.02; H17 2.64 1.34 2.59; H18 3.84 0.09 2.98; H19 2.45 0.35 4.08; N20 1.98 -0.66 2.26; C21 2.02 -1.91 3.06; H22 1.63 -1.73 4.08; H23 3.06 -2.27 3.15; H24 1.42 -2.69 2.59; C25 -2.76 0.16 3.01; H26 -3.82 -0.15 2.94; H27 -2.69 1.18 2.60; H28 -2.48 0.17 4.08; N29 -1.92 -0.77 2.24; C30 -1.87 -2.03 3.01; H31 -2.88 -2.45 3.12; H32 -1.23 -2.77 2.52; H33 -1.46 -1.84 4.03; Si(s) 0.15 0.57 -0.44; Si(s) 0.06 -2.24 0.21; Mo(s) 2.28 -0.76 0.01; Mo(s) 0.06 3.02 0.27; Mo(s) -2.19 -0.82 0.01"}}, "notes": ["Whatever has over nine atoms other than H is in a wider cell than the rest. Each energy is taken against its own cell's clean slab."], "run_times": ["a search for a fragment's poses with the learned potential PET-MAD (141 atoms): 958 s on 16 vCPUs (Intel Xeon).", "a search for a step's saddles with the learned potential PET-MAD (141 atoms): 2,061 s on 16 vCPUs (AMD EPYC).", "rev-vdW-DF2 search for a saddle and its ends in our DFT code, with the learned potential PET-MAD choosing the steps, 2 runs (141 atoms): 1,031 to 2,189 s each on 16 vCPUs (AMD EPYC).", "rev-vdW-DF2 relaxation of a slab in our DFT code (108 atoms): 53 s on 16 vCPUs (Intel Xeon).", "rev-vdW-DF2 single point on a slab in our DFT code, with a search for lower electronic states, 2 runs (108 atoms): 39 to 999 s each on 16 vCPUs (AMD EPYC, Intel Xeon).", "r²SCAN+rVV10 single point on a slab in our DFT code, with a search for lower electronic states, 2 runs (108 to 141 atoms): 594 to 674 s each on 16 vCPUs (Intel Xeon).", "optB88-vdW single point on a slab in our DFT code, with a search for lower electronic states, 2 runs (108 to 141 atoms): 76 to 176 s each on 16 vCPUs (AMD EPYC, Intel Xeon).", "RPBE single point on a slab in our DFT code, with a search for lower electronic states, 2 runs (108 to 141 atoms): 76 to 95 s each on 16 vCPUs (AMD EPYC, Intel Xeon).", "searches for saddles and their ends with a learned potential, and not DFT (141 atoms): 30 s on one shared H100.", "rev-vdW-DF2 single point on a slab in our DFT code, with a search for lower electronic states (141 atoms): 412 s on 32 vCPUs (Intel Xeon).", "rev-vdW-DF2 force constants of an adsorbate by finite differences in our DFT code, 6 runs (141 atoms): 1,071 to 1,762 s each on 16 vCPUs (AMD EPYC)."]}